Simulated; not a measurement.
{"title": "Diffusion of Fe through NbAl₃, by Al vacancies", "series": ["Fe in intermetallic compounds, on a host atom's site", "Guests in NbAl₃, on the Al site"], "method": "Plane-wave PAW DFT in our DFT code, in a neutral periodic cell of the ideal crystal, of fixed size, at 0 K, with no zero-point energy or spin–orbit coupling. The learned potential PET-OMat-S 1.0 proposed starting structures, and gives none of the values. r²SCAN relaxed them with quicker settings: a 2×2×2 k-mesh, a smearing of 0.2 eV, coarser grids, larger cores for a host's late metals, and plane waves that fade out around 390 eV. r²SCAN's energies are single points at those structures, on a 6×6×5 mesh (interpolated from a coarser one) with that cutoff at 510 eV and a search for lower electronic and magnetic states, and are extrapolated from a smearing of 0.1 eV to none. PBEsol, RPBE and optB86b-vdW gave single points on the coarse mesh, with spin only where r²SCAN has moments and with those structures stretched to each one's own lattice, and take r²SCAN's correction for the mesh.", "search": "The potential found 23 forms and tried 77 paths between them. r²SCAN then made 17 relaxations, screened the saddles that could matter by single points, and made 5 climbing-image elastic bands, from bent starts. No saddle's vibrations were calculated. The search allows one vacancy, within 5.2 Å of the guest, and at most one host atom on a wrong site, so it leaves out clusters of vacancies. This is diffusion through the perfect lattice, while in a real film grain boundaries are often much faster.", "definitions": "The migration barrier is the highest saddle of the lowest path found on which the guest can travel without end, over the defect's lowest form. The pair has to travel as a whole, so the vacancy must also get round the guest, or leave it and come back. A binding energy is positive where the two attract. The activation energies are the highest saddle over the lone guest on its site, with and without the cost of making the vacancy, and hold at low temperature while few guests are paired. But where a vacancy costs less than the binding energy, most guests on these sites are paired in equilibrium, so the one with equilibrium vacancies counts from the pair, and equals the migration barrier. Clusters aren't allowed for. A guest that prefers another sort of site has to pay that difference too. A removed host atom goes to a reservoir at either of two limits. Each is where the host meets that pure element (body-centred cubic Nb; face-centred cubic Al) or, if that comes first, where the other element's vacancies cost nothing. Each method has its own limits, which are named as in r²SCAN. These are outer bounds, which ignore antisites, the host's other compounds and any that the guest would form. A relaxation volume is by how much the defect would swell the crystal at a fixed shape (which the bulk modulus also assumes), and directions are on the conventional cell's three axes.", "known_errors": "Against measurements, the main method's activation energies with equilibrium vacancies, taken at a pure element's chemical potential or midway between the two and not at these records' narrower limits, were 51% off on average (2.25 eV, and at worst 101% too high, for Mo in MoSi₂) for 10 cases in TiC, ZrC, NbC, NiAl, MoSi₂, TiSi₂, CoSi₂ and TiN, and 9 were too high. That misses our mark for the values. The other functionals erred alike. The cell's size and the search's limits explain a part. The rest, which wasn't tested, is probably that real samples are off stoichiometry, and diffuse by clusters of defects or along boundaries. So diffusion in a real film may be many decades faster. The barrier wasn't checked apart from the other terms. In tests, a final mesh 1.6 times as dense moved 9 barriers by 0.01 eV on average (0.4% of their size, and 0.03 eV at most), and 21 vacancies' formation energies by 0.03 eV on average (1.4% of their size, and 0.13 eV at most). Cells of twice the size moved 14 barriers by 0.09 eV on average (3.0% of their size, and 0.39 eV at most), and 12 vacancies' formation energies by 0.07 eV on average (2.3% of their size, and 0.29 eV at most). VASP in our DFT code's place moved 7 barriers by 0.01 eV on average (0.3% of their size, and 0.02 eV at most), and 4 vacancies' formation energies by 0.01 eV on average (0.3% of their size, and 0.02 eV at most). The search can miss a lower path or form. Of 53 routes that a test searched again, twice as hard and with other potentials, 4 ended with a saddle or a resting form over 0.1 eV lower, and 2 with one that much higher, by up to 23% of the barrier. Binding energies are less sure in proportion. The denser mesh moved 7 of them by 0.03 eV on average (9% of their size, and 0.06 eV at most), and the larger cells moved 10 by 0.04 eV (10%, and 0.14 eV at most).", "host": {"name": "NbAl₃", "structure": "TiAl₃ type", "space_group": "I4/mmm (139)", "r²SCAN lattice constants, Å": [3.835, 3.835, 8.579], "r²SCAN bulk modulus, GPa": 136, "supercell": "108 sites, at least 11.5 Å from their images", "formation energy, eV per atom": {"r²SCAN": -0.48, "PBEsol": -0.42, "RPBE": -0.42, "optB86b-vdW": -0.42}, "r²SCAN mean Bader charges, e": {"Nb": -0.59, "Al": 0.19}, "r²SCAN chemical potentials, in eV from the pure elements'": {"Nb-rich": {"Nb": 0.0, "Al": -0.64}, "Al-rich": {"Nb": -1.93, "Al": 0.0}}}, "values": {"migration barrier, eV": {"r²SCAN": 1.29, "PBEsol": 1.14, "RPBE": 1.09, "optB86b-vdW": 1.09}, "vacancy's formation energy, eV": {"against pure Al": {"r²SCAN": 2.42, "PBEsol": 2.29, "RPBE": 2.06, "optB86b-vdW": 2.18}, "Nb-rich": {"r²SCAN": 1.78, "PBEsol": 1.73, "RPBE": 1.5, "optB86b-vdW": 1.62}, "Al-rich": {"r²SCAN": 2.42, "PBEsol": 2.29, "RPBE": 2.06, "optB86b-vdW": 2.18}}, "activation energy with equilibrium vacancies, eV": {"Nb-rich": {"r²SCAN": 3.1, "PBEsol": 2.85, "RPBE": 2.61, "optB86b-vdW": 2.71}, "Al-rich": {"r²SCAN": 3.74, "PBEsol": 3.42, "RPBE": 3.17, "optB86b-vdW": 3.27}}, "binding energy of the lowest pair, eV": {"r²SCAN": -0.02, "PBEsol": 0.01, "RPBE": -0.02, "optB86b-vdW": 0.0}, "activation energy at a fixed concentration of vacancies, eV": {"r²SCAN": 1.31, "PBEsol": 1.13, "RPBE": 1.11, "optB86b-vdW": 1.09}, "the path's highest hop that moves the guest": {"in which": "the guest moves 2.57 Å", "its top over the lowest pair, eV": {"r²SCAN": 1.29, "PBEsol": 1.14, "RPBE": 1.09, "optB86b-vdW": 1.09}}, "directions": "That barrier is for travel within the (0 0 1) plane or any equivalent. A vacancy that goes further than 5.2 Å from the guest wasn't tried, and might open more directions at that barrier.", "migration barrier in all three dimensions (an upper bound), eV": {"r²SCAN": 1.38, "PBEsol": 1.25, "RPBE": 1.21, "optB86b-vdW": 1.18}, "agreement": "r²SCAN, PBEsol, RPBE and optB86b-vdW put the migration barrier from 1.09 to 1.29 eV, a spread of 16% of r²SCAN's value."}, "rates": {"about": "Each is log₁₀ of a rate in s⁻¹, as ν exp(−E/kT) with that functional's energy. ν is 2.9 THz, the frequency in a sine-shaped well of the limiting hop's r²SCAN height, length and mass. That leaves out the entropy and the number of equivalent hops, which can add two or more decades, and an error of 0.1 eV is 0.75 decades at 400 °C.", "one pair's passages over the highest saddle": {"100 °C": {"r²SCAN": -5.0, "PBEsol": -2.9, "RPBE": -2.3, "optB86b-vdW": -2.3}, "400 °C": {"r²SCAN": 2.8, "PBEsol": 3.9, "RPBE": 4.3, "optB86b-vdW": 4.3}, "800 °C": {"r²SCAN": 6.4, "PBEsol": 7.1, "RPBE": 7.3, "optB86b-vdW": 7.3}}}, "the lowest form, in r²SCAN": {"form": "The guest is on a site of Al, 0.04 Å from its centre. Empty site: Al (3.8 Å from the guest).", "guest's nearest atoms' distances, Å": {"Nb": [2.7, 2.7, 2.76, 2.76], "Al": [2.78, 2.79, 2.83, 2.83, 2.84, 2.84, 2.86, 2.87]}, "guest's Bader charge, e": -0.3, "guest's Bader volume, Å³": 15.1, "guest's moment, μB": 3.09, "relaxation volume, Å³": -3.0, "atoms around the guest (x y z from it, Å)": "Nb -1.96 -1.86 0.01; Nb 1.96 -1.86 0.01; Nb -1.93 1.97 0.01; Nb 1.93 1.97 0.00; Al 0.00 -1.90 -2.04; Al 0.00 -1.89 2.05; Al 1.90 0.04 -2.09; Al -1.90 0.04 -2.10; Al -1.90 0.04 2.11; Al 1.90 0.04 2.11; Al 0.00 1.95 -2.10; Al 0.00 1.95 2.11"}, "the highest saddle, in r²SCAN": {"on a hop in which": "the guest moves 2.57 Å", "guest's nearest atoms' distances, Å": {"Al": [2.53, 2.54, 2.88, 2.88, 2.88, 2.88], "Nb": [2.66, 2.66]}, "guest's Bader charge, e": -0.31, "guest's Bader volume, Å³": 17.4, "guest's moment, μB": 3.09, "relaxation volume, Å³": -1.9, "atoms around the guest (x y z from it, Å)": "Al -0.93 0.93 2.16; Al 0.93 -0.93 -2.17; Nb 1.00 -1.00 2.25; Nb -1.00 1.00 -2.26; Al 2.75 -0.86 -0.01; Al 0.86 -2.75 -0.01; Al -0.86 2.75 0.00; Al -2.75 0.86 0.00"}, "path": {"about": "Energies here are r²SCAN's with the quicker settings, over form A, which is the lowest with the final ones. These hops can be repeated without end, and each round advances the guest by 1.92 Å along [0 1 0] on average.", "forms": {"A": {"energy, eV": 0.0, "form": "The guest is on a site of Al, 0.04 Å from its centre. Empty site: Al (3.8 Å from the guest)."}, "B": {"energy, eV": 0.24, "form": "The guest is on a site of Al, 0.06 Å from its centre. Empty site: Al (2.8 Å from the guest)."}, "C": {"energy, eV": 0.68, "form": "The guest is on a site of Al, 0.07 Å from its centre. Empty site: Al (2.6 Å from the guest)."}}, "hops": [{"from": "B", "to": "C", "in which": "an atom of Al moves 2.61 Å", "top, eV": 1.25}, {"from": "C", "to": "C", "in which": "the guest moves 2.57 Å", "top, eV": 1.3}, {"from": "C", "to": "B", "in which": "an atom of Al moves 2.61 Å", "top, eV": 1.25}]}, "run_times": ["r²SCAN relaxation of the perfect supercell, in our DFT code (108 atoms): 38 s on 16 vCPUs (AMD EPYC).", "r²SCAN single points at the full cutoff, on the fine mesh with a search for lower electronic states, and on the coarse mesh, in our DFT code, 9 runs (107 to 108 atoms): 25 to 39 s each on one H100.", "single points in PBEsol, RPBE, optB86b-vdW, in our DFT code, 4 runs (107 to 108 atoms): 9 to 108 s each on one H100.", "relaxations of a reference crystal or molecule in each functional, in our DFT code, 8 runs (1 to 4 atoms): 6 to 61 s each on 8 vCPUs (AMD EPYC, AMD EPYC 9755, Intel Xeon).", "a search for forms and paths with the learned potential PET-OMat-S 1.0, which only proposes structures (107 atoms): 374 s on 8 vCPUs (Intel Xeon).", "a stretch of the search for the lowest path, which is many r²SCAN relaxations and elastic bands, in our DFT code (107 atoms): 198 s on one H100.", "a search for single sites' forms with the learned potential PET-OMat-S 1.0, which only proposes structures, 2 runs (107 to 108 atoms): 59 to 276 s each on 4 vCPUs (AMD EPYC).", "r²SCAN relaxations of one site, in our DFT code, 2 runs (107 to 108 atoms): 128 to 310 s each on 8 vCPUs (AMD EPYC, AMD EPYC 9755)."]}